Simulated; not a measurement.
{"formula": "ThMgPd2Ge2", "space_group": "P-3m1", "property": "optical response and colour of a metal", "method": {"name": "r²SCAN", "program": "dft", "known_error": "In our tests on 21 metals, its reflectance near 633 nm missed the measured one by 4 percentage points in the median, but by 19 to 28 in copper, TiN and AuAl₂, and in an earlier test by 38 in VN."}, "notes": ["The spectrum is that of independent particles, without local fields or spin–orbit coupling. The free electrons' damping isn't calculated, but taken as 0.1 eV. The transitions between bands are smeared by 0.1 eV, and their lifetimes, which would smooth peaks and dips, are left out.", "A reflectance is a flat surface's at normal incidence, and the colour is that of its mirror reflection in daylight. They and ε are means over polarisations. The film is free-standing and has that mean ε, and the sunlight is AM1.5G. The sphere is far smaller than the wavelength, and a value for a range is a mean over photon energy. The dip is the lowest clear local minimum from 390 to 750 nm, and its place is only rough.", "The lowest plasmon is taken as the first energy at which ε₁ rises through zero with an ε₂ under 2, or under 5 if that zero is sharp. The strongest peak of energy loss can lie far higher. Over 8 eV ε₁ often grazes zero, so the plasmon can be many eV wide, and another zero could have counted. Its energy hasn't been tested against measurement."], "structure": {"cell": {"a": 4.337, "c": 6.96}, "sites": [["Th", "1a", 0, 0, 0], ["Mg", "1b", 0, 0, 0.5], ["Pd", "2d", "1/3", "2/3", 0.3242], ["Ge", "2d", "1/3", "2/3", 0.7301]], "relaxed_in": "r²SCAN", "starting_structure": "a calculated one from the Alexandria database"}, "values": {"unscreened_plasma_energy_of_free_electrons_eV": 4.76, "polarisation_of_plasmon_and_onset": "none, as they are those of the mean ε", "lowest_plasmon_eV": 15.26, "interband_onset_eV": null, "reflectance_percent": {"450 nm": 42, "550 nm": 44, "633 nm": 40, "650 nm": 40}, "permittivity_at_633_nm": {"ε1": 4.4, "ε2": 12}, "dip_in_reflectance": {"wavelength_nm": 660, "reflectance_percent": 40}, "interband_ε2": {"0.5 eV": 53, "0.75 eV": 29, "1 eV": 18, "1.25 eV": 13, "1.5 eV": 11, "2 eV": 12, "3 eV": 12, "5 eV": 10}, "colour_CIELAB": {"L*": 72, "a*": -3, "b*": 1, "C*": 4}, "sunlight_absorbed_by_an_opaque_piece_percent": 46, "daylight_through_a_10_nm_film_percent": 32, "width_of_hyperbolic_range_eV": 0.0, "absorption_of_a_small_sphere_in_water_um2_per_um3": {"400 to 700 nm": 17, "700 to 1350 nm": 9.7}, "mean_interband_ε2_from_800_to_2500_nm": 22}, "ground_state": {"method": "r²SCAN", "program": "dft", "energy_above_hull_meV_per_atom": 0, "magnetic_order": "none"}, "notes_on_the_results": {"notes": ["The free electrons' plasma energy is 4.76 eV (4.8 across c and 4.7 along c). The mean ε₁ first rises through zero at 1.70 eV, but with an ε₂ of 10 that is too damped to count as a plasmon. The lowest zero that is sharp, or has little loss, is the plasmon at 15.26 eV.", "Up to 8 eV, the mean ε₂ of the transitions between bands has local peaks of 14 at 2.3 eV and 11 at 4.8 eV. It is already over 1 at 0.3 eV, the lowest energy that is looked at, so no onset is given. A clear window, in which it stays under 1 just above the plasmon, is looked for only where the plasmon lies under 5 eV.", "At 633 nm, depending on the polarisation, it reflects 41% across c and 38% along c, a contrast of 3 points.", "The absorption of a small sphere of it in water has no strong, clear peak between 0.5 and 5 eV, but rises to 48 μm² per μm³ by 5 eV. The sphere's plasmon needs ε₁ near −3.5 and a small ε₂.", "From 4.85 eV to 5.31 eV, ε₁ is negative for one polarisation and positive for another, and that is the widest of several such stretches. But to count as hyperbolic it has to be larger in size than ε₂ in both, and no such range is 0.05 eV wide. Within that stretch it comes nearest at 4.99 eV, where ε is −1.1 + 10i across c and 1.1 + 11i along c."]}, "run_times": {"this_property": ["r²SCAN single point with independent-particle optics (6 atoms, 700 k-points, 100 bands, k·p interpolation between the k-points): 30 s on 4 vCPUs (AMD EPYC)."]}}